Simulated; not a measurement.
{"material": "amorphous Ge₂₃Sb₁₁Ag₁₀Te₅₆", "nominal_atomic_percent": {"Ag": 10.0, "Ge": 23.0, "Sb": 11.0, "Te": 56.0}, "how_its_cells_were_made": "The learned potential PET-MAD-S 1.6 cooled 6 melts of about 100 atoms (starting temperature 1000 to 1200 K) at 7.9 to 9.2 K/ps, under 1 GPa and with its pressure corrected to DFT's, to 45% of their starting temperature, and then to 300 K in a few ps. VASP, in r²SCAN+rVV10 without spin, then relaxed each glass's atoms and volume at 0 K. The melts were cooled under a load, which was chosen to bring six trial glasses near their measured densities. So fast a quench leaves more disorder than a real glass has, and the composition may really crystallise or unmix.", "cell": "Number 3 of 6. One cell's values scatter about the glass's.", "atoms_in_the_cell": {"Ag": 10, "Ge": 23, "Sb": 10, "Te": 55}, "structure": {"method": "A learned potential's quench, last relaxed in r²SCAN+rVV10 by our DFT code.", "cubic_cell_side_angstrom": 14.505, "positions_angstrom": {"Ag": [[0.29, 8.55, 5.99], [6.68, 1.95, 12.09], [7.51, 7.96, 9.82], [11.96, 3.45, 1.64], [1.53, 3.44, 5.2], [13.86, 8.9, 0.18], [14.19, 1.63, 13.04], [9.27, 2.97, 11.18], [11.62, 4.62, 11.16], [4.35, 3.47, 6.11]], "Ge": [[2.3, 1.56, 12.32], [14.2, 7.3, 12.42], [3.46, 7.19, 3.72], [7.05, 13.77, 11.49], [10.78, 13.4, 11.94], [5.3, 6.68, 9.04], [7.23, 6.75, 5.89], [12.35, 2.26, 7.86], [1.43, 14.2, 2.21], [10.95, 14.35, 5.58], [0.81, 0.36, 7.89], [6.85, 14.16, 7.04], [8.56, 10.05, 11.82], [3.49, 12.04, 10.94], [0.75, 5.62, 1.96], [14.14, 12.55, 10.9], [3.39, 3.2, 10.61], [6.69, 6.1, 2.17], [11.9, 12.87, 8.01], [6.18, 4.77, 12.81], [7.05, 2.7, 0.98], [7.72, 0.92, 2.75], [0.18, 4.92, 9.71]], "Sb": [[0.69, 12.83, 4.43], [4.67, 10.38, 5.01], [10.09, 6.28, 13.43], [2.24, 3.31, 2.22], [11.19, 10.52, 2.92], [8.2, 12.76, 2.75], [11.26, 6.86, 3.2], [9.48, 3.56, 4.86], [9.99, 8.69, 8.19], [5.11, 10.65, 9.22]], "Te": [[12.83, 6.22, 0.8], [8.95, 8.77, 14.46], [9.68, 0.45, 10.18], [2.95, 1.08, 5.5], [4.83, 4.8, 3.51], [5.7, 11.71, 2.42], [13.04, 8.8, 8.11], [10.33, 1.36, 3.21], [12.27, 4.45, 4.3], [4.53, 12.61, 6.78], [2.57, 7.24, 1.04], [1.53, 13.09, 14.39], [6.14, 7.11, 14.33], [2.06, 10.5, 3.41], [11.33, 10.55, 6.52], [12.64, 12.94, 3.1], [13.35, 8.8, 3.58], [3.44, 6.74, 7.11], [5.95, 9.33, 11.79], [1.48, 10.46, 11.75], [8.59, 12.65, 5.58], [8.64, 12.44, 13.29], [3.84, 0.62, 2.87], [8.32, 5.58, 11.19], [5.62, 2.22, 9.55], [9.93, 6.6, 6.29], [11.39, 2.88, 13.42], [11.44, 10.33, 0.06], [8.81, 4.59, 1.84], [0.79, 7.44, 9.9], [9.81, 1.89, 7.25], [4.05, 5.7, 11.29], [11.64, 11.39, 10.42], [2.78, 14.34, 10.06], [14.5, 12.27, 7.7], [1.05, 6.1, 4.6], [13.69, 1.63, 5.74], [2.67, 9.39, 7.15], [7.1, 9.13, 7.15], [11.68, 7.51, 11.46], [13.41, 0.92, 9.83], [1.95, 3.49, 8.4], [5.02, 12.52, 13.02], [1.83, 10.29, 0.34], [7.57, 12.06, 9.44], [6.77, 1.74, 5.06], [8.88, 1.55, 13.84], [13.03, 13.54, 13.34], [12.38, 4.8, 8.44], [7.26, 8.15, 3.61], [4.54, 0.89, 13.72], [14.43, 1.76, 1.5], [3.37, 3.65, 14.18], [6.32, 4.46, 7.84], [0.03, 4.47, 12.3]]}}, "density": {"method": "The volume that VASP's r²SCAN+rVV10 gave after the learned potential's quench.", "known_error": "It was about 4% under the measured density in 32 chalcogenide glasses and films.", "g_per_cm3": 5.98}, "thermal_conductivity": {"method": "Calculated by the harmonic theory of Allen and Feldman, in r²SCAN+rVV10 without spin, by our plane-wave PAW DFT code. That relaxed the cell's atoms again at its volume, to 0.003 eV/Å, and found its force constants by perturbation theory, at 420 eV and Γ. They were interpolated to 4×4×4 wavevectors, with the long-ranged forces of the Born charges. A mode's diffusivity sums its couplings to the others by the heat flux, and we gave that sum's delta function a Gaussian's standard deviation of 0.29 meV, which is four spacings of the lower half of the modes. The modes have Bose–Einstein statistics, and the structure is frozen at every temperature. Anharmonicity, the long free paths of sound waves, any electrons' heat and a film's interfaces are left out.", "known_error": "It usually reads low, and it failed its check on changes. For about 35 chalcogenide glasses and films at room temperature, it gave a median of about 0.75 of the measured value, and 0.6 to 1.15 for eight in ten. Most bulk selenides read about 0.7, as did Ge₂Sb₂Te₅, the best-measured film, while one laboratory's films and two Te-rich glasses mostly read high. It followed the changes among bulk Ge–Ga–Se glasses, but among like tellurides it did worse than assuming none. Other temperatures are unchecked, and many such glasses soften or crystallise below 600 K.", "at_300_k_w_per_m_k": 0.164, "along_x_y_and_z_at_300_k_w_per_m_k": [0.168, 0.169, 0.156], "by_temperature_w_per_m_k": {"100 K": 0.154, "150 K": 0.16, "200 K": 0.163, "250 K": 0.164, "300 K": 0.164, "400 K": 0.165, "500 K": 0.165, "600 K": 0.165}}, "dielectric_response": {"method": "Perturbation theory in r²SCAN+rVV10 by our DFT code, on one shifted k-point, with the ions' part from the harmonic modes at Γ. One soft mode can dominate that part in a cell.", "known_error": "These weren't checked against measurements, and defect levels in a quenched cell's gap can inflate them. In 99 chalcogenide cells the electronic constant was a median 6% above that of a method in VASP, and the static one 9%. In this cell, the program warned that the k-points may be too few for this response.", "electronic_dielectric_constant": 21.9, "static_dielectric_constant": 57.8, "mean_born_charges_e": {"Ag": 1.17, "Ge": 2.25, "Sb": 3.67, "Te": -1.82}}, "run_times": ["r²SCAN+rVV10 relaxation, perturbation theory with a field and Allen–Feldman sums in our DFT code (98 atoms): 5,832 s on 16 vCPUs (AMD EPYC)."]}